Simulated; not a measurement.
{"formula": "In2TeO6", "space_group": "P321", "property": "lattice thermal conductivity", "of": {"temperature_K": 300}, "method": {"name": "the phonons' Boltzmann equation with three-phonon, four-phonon and isotope scattering, and wave-like tunnelling between branches, on forces from r²SCAN", "program": "The DFT code, phono3py 4.13 and FourPhonon 1.3, with our own scripts for the force constants", "known_error": "In our test of r²SCAN near 300 K on 44 crystals that are bonded in three dimensions, it lay typically 13% above single crystals' measured values and 50% above polycrystals', and one in ten was off by a factor of 2."}, "notes": ["The crystal is taken as perfectly ordered, and any mixing of its elements on one kind of site, as in a solid solution, would usually lower the conductivity, and greatly if their masses differ widely.", "The conductivity is a mean over directions, for the perfect lattice as it is at 0 K, whether or not that survives to this temperature.", "The force constants were fitted to the forces in 52 randomly displaced supercells, with Born charges found by perturbation theory with r²SCAN.", "The strongest bonds set the cubic forces' share, which says little of a loosely held atom.", "The carriers' medians are weighted by the heat that each mode carries, and that of the free path needn't be the product of the other two. These medians follow whichever modes still carry the heat, so more scattering can raise them.", "Branches are counted from the lowest at each wavevector.", "The phonons' mesh has 225 wavevectors, and a listed mode's share of the heat is that of all its equivalent wavevectors together. The modes nearest Γ also stand for the longer waves that the mesh misses, so their shares, and those of the lowest frequencies, depend on the mesh.", "Tunnelling between branches is in the conductivity, and is left out of the shares of the heat and of the medians.", "The grains' walls are taken to scatter every phonon. The values by axis within one grain have the bulk crystal's tunnelling.", "An element's sites are numbered in the order in which the structure lists them.", "Wavevectors q are in the reciprocal axes of the conventional cell.", "The values leave out spin–orbit coupling.", "The remaining notes are on the crystal's structure and ground state.", "The gap of an oxide of Zn, Cd, In or tetravalent Sn in r²SCAN is often half the real one."], "structure": {"cell": {"a": 8.923, "c": 4.845}, "sites": [["In", "3e", 0.3698, 0, 0], ["In", "3f", 0.7065, 0, 0.5], ["Te", "1a", 0, 0, 0], ["Te", "2d", "1/3", "2/3", 0.4913], ["O", "6g", 0.0864, 0.2059, 0.2194], ["O", "6g", 0.1285, 0.5887, 0.2677], ["O", "6g", 0.2206, 0.46, 0.7148]], "relaxed_in": "r²SCAN", "starting_structure": "a calculated one from the Materials Project"}, "values": {"conductivity_W_per_m_K": 8.3, "conductivity_by_axis_W_per_m_K": {"a": 8.2, "b": 8.2, "c": 8.5}, "isotopically_pure_conductivity_W_per_m_K": 8.4, "conductivity_in_100_nm_grains_W_per_m_K": 4.3, "conductivity_by_axis_within_one_100_nm_grain_W_per_m_K": {"a": 4.1, "b": 4.1, "c": 4.8}, "frequency_below_which_heat_is_carried_in_100_nm_grains_cm-1": {"50%": 69, "90%": 174}, "percent_of_heat_by_the_lowest_three_branches_in_100_nm_grains": 65, "lattice_thermal_diffusivity_mm2_per_s": 3.3, "isochoric_heat_capacity_MJ_per_m3_K": 2.5, "heat_carriers": {"median_free_path_nm": 96, "median_speed_km_per_s": 3.0, "median_lifetime_ps": 26, "percent_of_heat_capacity_that_carries_half_the_heat": 0.45}, "frequency_below_which_heat_is_carried_cm-1": {"50%": 53, "90%": 118}, "percent_of_heat_by_frequency_cm-1": {"0 to 40": 28, "40 to 60": 33, "60 to 80": 16, "80 to 100": 10, "100 to 120": 3, "120 to 140": 2, "140 to 160": 1, "160 to 180": 1, "over 180": 5}, "percent_of_heat_by_branch": {"1": 30, "2": 24, "3": 27, "4": 4, "5": 2, "6": 2, "7 to 81": 11}, "modes_that_carry_the_most_heat": [{"branch": 3, "at": "q = (1/5, 0, 0)", "equivalent_wavevectors": 6, "frequency_cm-1": 53, "speed_km_per_s": 6.0, "lifetime_ps": 37, "percent_of_heat": 10.2}, {"branch": 1, "at": "q = (1/5, 0, 0)", "equivalent_wavevectors": 6, "frequency_cm-1": 28, "speed_km_per_s": 3.2, "lifetime_ps": 76, "percent_of_heat": 6.0}, {"branch": 1, "at": "q = (0, 1/5, 1/9)", "equivalent_wavevectors": 6, "frequency_cm-1": 33, "speed_km_per_s": 2.8, "lifetime_ps": 92, "percent_of_heat": 4.7}, {"branch": 2, "at": "q = (1/5, 0, 0)", "equivalent_wavevectors": 6, "frequency_cm-1": 29, "speed_km_per_s": 3.3, "lifetime_ps": 54, "percent_of_heat": 4.6}, {"branch": 3, "at": "q = (1/5, 0, 1/9)", "equivalent_wavevectors": 6, "frequency_cm-1": 69, "speed_km_per_s": 5.5, "lifetime_ps": 24, "percent_of_heat": 4.6}, {"branch": 3, "at": "q = (0, 0, 1/9)", "equivalent_wavevectors": 2, "frequency_cm-1": 42, "speed_km_per_s": 5.4, "lifetime_ps": 57, "percent_of_heat": 4.1}, {"branch": 2, "at": "q = (0, 1/5, 1/9)", "equivalent_wavevectors": 6, "frequency_cm-1": 37, "speed_km_per_s": 3.1, "lifetime_ps": 64, "percent_of_heat": 4.0}, {"branch": 3, "at": "q = (0, 1/5, 1/9)", "equivalent_wavevectors": 6, "frequency_cm-1": 69, "speed_km_per_s": 5.5, "lifetime_ps": 19, "percent_of_heat": 3.8}], "heat_capacity_weighted_anharmonic_linewidth_percent_of_frequency": 1.2, "cubic_forces_at_classical_thermal_displacements_percent_of_harmonic": 13, "four_phonon_percent_of_heat_carrying_phonons_scattering": 3, "tunnelling_percent_of_conductivity": 5}, "ground_state": {"method": "r²SCAN", "program": "dft", "energy_above_hull_meV_per_atom": 0, "magnetic_order": "none"}, "notes_on_the_results": {"notes": ["The conductivity would be 3% higher without four-phonon scattering, and unchanged in the relaxation-time approximation.", "Our own correction for the longest sound waves, which phono3py's mesh samples poorly, gives 19% of the conductivity.", "Tunnelling isn't calculated again for the mean values without four-phonon scattering, with one isotope of each element and in grains, but is held at 0.39 W/(m K).", "By the fitted force constants, the lowest optical mode at Γ is 101 cm⁻¹, moving the atoms mostly perpendicular to c, with 64% of its kinetic energy on In (56% on In2), 23% on Te (15% on Te2) and 14% on O; and the lowest mode of the waves that double the cell, at M, is 64 cm⁻¹, with 57% of its kinetic energy on In (30% on In2 and 27% on In1), 26% on Te (18% on Te2) and 18% on O.", "A separate calculation of its harmonic spectrum, by frozen waves, found no imaginary mode at its own wavevectors.", "The remaining notes are on the crystal's structure and ground state.", "An estimate puts this formula's other structure higher. It rests on a stored DFT result in the DFT code's r²SCAN+rVV10, shifted by a fit to the scale of the DFT code's r²SCAN. Only the shift depends on a structure that a learned potential relaxed."]}, "run_times": {"this_property": ["Drawing of randomly displaced supercells: 2 s on 4 vCPUs (Intel Xeon).", "r²SCAN single point, 56 runs: from 11 s (81 atoms, 4 k-points) to 55 s (135 atoms, 2×2×2 k-mesh) on 16 vCPUs (AMD EPYC), summing to 18 min.", "r²SCAN DFPT permittivity and Born charges with their ground state (27 atoms, 45 k-points, further k-points of its own for the field's response): 1.7 min on 16 vCPUs (AMD EPYC).", "phono3py and FourPhonon, phonon Boltzmann transport with three-phonon scattering and randomly sampled four-phonon processes, after a fit of force constants to given forces (27 atoms, 225 three-phonon q-points): 4.3 min on 16 vCPUs (AMD EPYC).", "Together these used 6.4 vCPU-hours."]}}